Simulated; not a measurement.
{"formula": "MnTiSe3", "space_group": "P2_1/m", "property": "magnetocrystalline anisotropy and orbital moments", "method": {"name": "r²SCAN with spin–orbit coupling, by second variation with a local stand-in for r²SCAN's exchange–correlation kernel in the spins' response", "program": "dft", "known_error": "Our tests hardly cover such a crystal, and so don't give its error."}, "notes": ["In the calculated order, spins are parallel out to 3.67 Å, and opposed in all of the Mn–Ti pairs at 3.88 Å and in none of the Mn–Mn pairs at 3.96 Å. The real crystal's pattern can be another.", "Orbital moments are means over a site's atoms, within atomic spheres, in second variation, and positive where parallel to the atom's spin.", "The finest k-mesh has 288 points, with 234 empty bands and a smearing of 0.05 eV.", "The anisotropy is for 0 K, and includes the dipolar energy. We haven't tested the orbital moments against measurements.", "An element's sites are numbered as they come in the structure.", "The remaining notes are on the crystal's structure and ground state.", "Without a U, the gap in r²SCAN+rVV10 of a compound with moments on an open d shell can be several times too narrow.", "r²SCAN+rVV10 can choose the wrong magnetic order, or give one to a crystal that really has none."], "caution": "Some of these results are doubtful; see the notes after them.", "structure": {"cell": {"a": 6.441, "b": 3.667, "c": 9.453, "beta": 102.85}, "sites": [["Mn", "2e", 0.1368, 0.25, 0.1823], ["Ti", "2e", 0.3275, 0.25, 0.8036], ["Se", "2e", 0.5278, 0.25, 0.3259], ["Se", "2e", 0.7385, 0.25, 0.0038], ["Se", "2e", 0.9754, 0.25, 0.661]], "relaxed_in": "r²SCAN+rVV10", "starting_structure": "a calculated one from the Alexandria database"}, "values": {"anisotropy_constant_MJ_per_m3": 0.036, "anisotropy_energy_meV_per_magnetic_atom": 0.012, "easy_axis": "b", "hard_axis": "[1 0 −0.07]", "direction_is_clear_of_the_known_error": false, "orbital_moments_μB": {"spins along b": {"Mn": 0.01, "Ti": -0.011, "Se3": 0.002}, "spins along [0.47 0 1]": {"Mn": 0.01, "Ti": -0.002, "Se3": 0.003}}}, "ground_state": {"method": "r²SCAN+rVV10", "program": "dft", "energy_above_hull_meV_per_atom": 84, "magnetic_order": "antiferromagnetic"}, "notes_on_the_results": {"notes": ["These values may be far off, even in sign, since it is an insulator whose Ti has 0 of one spin's d orbitals, and none of the other's, over 80% full.", "Spin–orbit coupling is added to the collinear state by second variation. In r²SCAN the spin moments within atomic spheres are Mn ±4.22, Ti ±0.17, Se2 ±0.03 μB. The magnetic atoms are taken to be those of Mn and Ti. Without spin–orbit coupling, and on a rough k-mesh, the gap is about 0.4 eV.", "The easiest direction comes out as b. Spins along [0.47 0 1] cost 0.0122 meV per magnetic atom more, and along [1 0 −0.07], the hardest, 0.0693. The barrier between the first two is K = 0.0360 MJ/m³, to within about 0.0014 from the k-points and their smearing. K is less than semilocal functionals usually miss by in an insulator, so which direction is easier isn't settled.", "In meV per magnetic atom, the energy along [0.47 0 1] less that along b is made of −0.0119 from spin–orbit coupling in second variation and +0.0242 from the dipolar fields of every atom's moment, an anion's too (without a sample's shape). Half the change in each element's spin–orbit energy is Mn −0.0050, Ti +0.0038, Se −0.0112. That splits what two elements cause together equally between them, and would add up to the first part if second order were exact."]}, "run_times": {"this_property": ["r²SCAN single point with force-theorem magnetic anisotropy, 2 runs (20 atoms, 36 k-points, spin-polarised): 77 s and 17 min (288-point k-mesh for the non-self-consistent bands) on 16 vCPUs (AMD EPYC).", "pymatgen, Ewald sums of magnetic dipoles: 1 s on 4 vCPUs (AMD EPYC).", "Together these used 4.8 vCPU-hours."]}}